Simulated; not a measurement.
{"formula": "SeO2", "space_group": "Cc", "property": "effective masses", "method": {"name": "r²SCAN+rVV10 without spin–orbit coupling or phonons, as the bare bands' conductivity masses, averaged over each edge's carriers at 300 K", "program": "The DFT code and BoltzTraP2 26.3.1", "known_error": "We have no test on bands as narrow as its holes', whose masses depend strongly on the functional, and whose real carriers often hop as small polarons, while in our tests the electrons' masses of 12 semiconductors were 8% off HSE06's."}, "notes": ["A carrier's mass is the harmonic mean over directions.", "The distance to the next band is the least at one k-point, among the states within 0.1 eV of the edge.", "Coordinates of k are in the reciprocal axes of the conventional cell.", "The remaining notes are on the crystal's structure and ground state.", "The gap in r²SCAN+rVV10 is typically 20 to 30% too narrow, by our tests."], "caution": "The crystal's structure or ground state is in some doubt; see the notes after the results.", "values": {"electron_mass_mₑ": 1.8, "electron_masses_by_direction_mₑ": {"along c": 1.1, "along b": 1.4, "normal to the bc plane": 19}, "electron_density_of_states_mass_mₑ": 3.9, "effective_density_of_conduction_states_at_300_K_per_cm3": 1.9e+20, "conduction_bottom_at": "near k = (0, 0.4, 0)", "distance_to_the_next_conduction_band_eV": 0.33, "hole_mass_mₑ": 3.5, "hole_masses_by_direction_mₑ": {"at 8° from the normal to the ab plane": 2.4, "at 8° from a": 4.4, "along b": 4.8}, "hole_density_of_states_mass_mₑ": 5.1, "effective_density_of_valence_states_at_300_K_per_cm3": 2.9e+20, "valence_top_at": "near k = (0.22, 0, −0.37)", "distance_to_the_next_valence_band_eV": 0.2}, "structure": {"cell": {"a": 7.86, "b": 13.473, "c": 4.002, "beta": 118.87}, "sites": [["Se", "4a", 0, 0.143, 0], ["Se", "4a", 0.0481, 0.3786, 0.2075], ["O", "4a", -0.0029, 0.255, 0.2801], ["O", "4a", 0.2513, 0.346, 0.1241], ["O", "4a", 0.3918, 0.0973, 0.2674], ["O", "4a", 0.4857, 0.4327, 0.7954]], "relaxed_in": "r²SCAN+rVV10", "starting_structure": "a calculated one from the Alexandria database"}, "ground_state": {"method": "r²SCAN+rVV10", "program": "dft", "energy_above_hull_meV_per_atom": 59, "magnetic_order": "none"}, "notes_on_the_results": {"notes": ["The remaining notes are on the crystal's structure and ground state.", "The crystal lies 59 meV per atom above another structure of this formula, a measured one (COD 9008418) in space group P4_2/mbc."]}, "run_times": {"this_property": ["r²SCAN+rVV10 single point with band energies, 5 runs (12 atoms, 54 k-points): from 7 s (bands at 92 k-points) to 15 s (bands at 320 k-points) on 16 vCPUs, summing to 59 s.", "r²SCAN+rVV10 single point with band energies (12 atoms, 54 k-points, bands at 2 k-points): 10 s on 4 vCPUs (AMD EPYC).", "BoltzTraP2, band interpolation and Boltzmann transport (12 atoms, 6 bands, 599 irreducible k-points): 11 s on 4 vCPUs (AMD EPYC).", "Together these used 17 vCPU-minutes."]}}